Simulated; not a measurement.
{"formula": "LaCuSeS", "space_group": "P2_1/c", "property": "relaxed structure and formation energy", "method": {"name": "r²SCAN", "program": "dft", "known_error": "On compounds other than oxides and halides in our tests, it missed measured formation enthalpies by 0.06 eV per atom and volumes by 1.6% on average. Its competing phases and elements may have used any of our builds. Put on one zero, their energies agreed within 0.13 meV per atom in nine of ten, but about one magnetic run in fifty ended in another state."}, "notes": ["A learned potential took the relaxation's first steps, and DFT finished it. No distortion of lower symmetry was looked for, except any that an order of spins or orbitals brings, so the crystal may be unstable against one.", "The hull is built from a list of measured and predicted phases of these elements, in the same method. Most of those were relaxed by a learned potential and then loosely by DFT, which in a few left the potential's cell as it was.", "In our tests the cohesive energies of 22 transition metals missed by 0.4 eV per atom on average, and a compound carries its elements' errors in proportion.", "The formation energy is relative to double hcp La, fcc Cu, trigonal Se and orthorhombic S₈.", "Our list of phases has no other structure of this formula, so none was compared.", "r²SCAN puts Cu's and Ag's filled d levels too high, so such a compound's gap is typically 0.6 to 1.1 eV too narrow, and can close."], "structure": {"cell": {"a": 6.519, "b": 7.499, "c": 7.166, "beta": 96.47}, "sites": [["La", "4e", 0.1724, 0.0437, 0.2898], ["Cu", "4e", 0.4302, 0.6626, 0.4551], ["Se", "4e", 0.396, 0.1101, 0.7237], ["S", "4e", 0.0935, 0.7267, 0.4999]], "relaxed_in": "r²SCAN", "before_relaxation": {"source": "a guess, made by putting other elements into another crystal's structure, and relaxing or resizing it with learned potentials", "space_group": "P2_1/c", "cell": {"a": 6.456, "b": 7.503, "c": 7.246, "beta": 94.93}, "sites": [["La", "4e", 0.1693, 0.0409, 0.2806], ["Cu", "4e", 0.4298, 0.6692, 0.453], ["Se", "4e", 0.3959, 0.1092, 0.7351], ["S", "4e", 0.0899, 0.7313, 0.4991]]}}, "values": {"formation_energy_eV_per_atom": -1.643, "energy_above_hull_meV_per_atom": 0, "cohesive_energy_eV_per_atom": 4.97, "band_gap_eV": 1.12, "gap_is_direct": true, "least_direct_gap_eV": 1.12, "density_g_per_cm3": 5.98, "volume_Å3_per_atom": 21.76, "magnetic_order": "none", "dimensions_of_bonding": 3, "is_polar": false, "nearest_neighbours_Å": {"Cu–S": 2.3, "Cu–Se": 2.48, "La–S": 2.89}, "neighbours": {"La": "4 S at 2.89 to 2.97 Å, 4 Se (3 at 3.04 to 3.32 and 1 at 3.87 Å), 4 Cu at 3.41 to 3.72 Å and 1 La at 4.01 Å [1 more Se at 4.49 Å]", "Cu": "1 S at 2.30 Å, 3 Se (2 at 2.48 and 1 at 2.63 Å), 1 Cu at 2.66 Å and 3 La (1 at 3.41, 1 at 3.45 and 1 at 3.46 Å) [CuSSe₃ tetrahedron, angles 103 to 117°]", "Se": "3 Cu (2 at 2.48 and 1 at 2.63 Å) and 4 La (3 at 3.04 to 3.32 and 1 at 3.87 Å)", "S": "1 Cu at 2.30 Å and 4 La at 2.89 to 2.97 Å"}, "lowest_mixture_of_other_formulas": [{"formula": "La2Cu2SeS3", "space_group": "P2_1", "share_of_atoms": 0.667, "formation_energy_eV_per_atom": -1.666, "structure_is_from": "our own calculations"}, {"formula": "LaCuSe2", "space_group": "P2_1/c", "share_of_atoms": 0.333, "formation_energy_eV_per_atom": -1.544, "structure_is_from": "the Materials Project"}], "energy_above_that_mixture_meV_per_atom": -17}, "notes_on_the_results": {"notes": ["Through its 4 Se and 4 S, La shares faces with 3 La, edges with 4 La and 5 Cu, and corners with 6 La and 6 Cu. Through its 3 Se and 1 S, Cu shares edges with 5 La and 1 Cu, and corners with 6 La and 4 Cu (Cu–Se–Cu 101 to 148°).", "The relaxed crystal is itself among the listed phases, one built by analogy with a form of LaCuTeS.", "No moments survive from a start with parallel spins.", "The band gap is direct, at Γ."]}, "run_times": {"relaxation_and_ground_state": ["The learned potential PET-MAD, first guess at the structure, which DFT may not use (16 atoms): 8 s on 4 vCPUs (AMD EPYC).", "r²SCAN single point (16 atoms, 36 k-points, spin-polarised): 26 s on 4 vCPUs (AMD EPYC).", "r²SCAN single point (16 atoms, 120 k-points): 14 s on 16 vCPUs (AMD EPYC).", "r²SCAN relaxation (16 atoms, 36 k-points, 7 steps): 13 s on 16 vCPUs (AMD EPYC).", "r²SCAN single point with band energies (16 atoms, 36 k-points, bands at 73 k-points): 13 s on 16 vCPUs (AMD EPYC).", "r²SCAN single point with band energies (16 atoms, 36 k-points, bands at 5 k-points): 19 s on 4 vCPUs (AMD EPYC).", "Together these used 14 vCPU-minutes."]}}